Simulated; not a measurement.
{"formula": "CdIn4As4S", "space_group": "R3m", "property": "point defect", "of": {"defect": "Cd vacancy"}, "method": {"name": "DD-RSH-CAM supercell at one k-point, with the atoms held where r²SCAN+rVV10 left them after a search in PBEsol, and corrected for its size", "program": "VASP 6.6.1, with our DFT code for the band gap and the permittivities, our DFT code for the step to the valence-band top, and pydefect 0.10.1 for the correction", "known_error": "This sort of defect wasn't checked systematically, but donors' levels deeper than 0.1 eV were 0.4 eV from measured ones on average, and anion vacancies' 0.2 eV. Any check of this hybrid's levels against measurement, here or in the notes, used r²SCAN's step from the supercell's highest filled level to the valence-band top. None was repeated with the hybrid's own step, which is used here. That step is calculated in our DFT code, and is taken to be the same in VASP."}, "notes": ["Those differ slightly, which adds to the error of any difference between the runs, and can by itself fail a check."], "caution": "Some of these results are doubtful; see the notes after them.", "values": {"host_band_gap_eV": 0.56, "stable_charges": [0, -1, -2], "further_charges_may_be_stable": true, "transition_levels": [{"charges": "0/-1", "above_valence_band_eV": null, "below_conduction_band_eV": null}, {"charges": "-1/-2", "above_valence_band_eV": null, "below_conduction_band_eV": null}]}, "structure": {"cell": {"a": 4.275, "c": 52.262}, "sites": [["Cd", "3a", 0, 0, 0], ["In", "3a", 0, 0, 0.1996], ["In", "3a", 0, 0, 0.3983], ["In", "3a", 0, 0, 0.6003], ["In", "3a", 0, 0, 0.7988], ["As", "3a", 0, 0, 0.1489], ["As", "3a", 0, 0, 0.5496], ["As", "3a", 0, 0, 0.7481], ["As", "3a", 0, 0, 0.9504], ["S", "3a", 0, 0, 0.3504]], "relaxed_in": "r²SCAN+rVV10", "starting_structure": "a calculated one from the Materials Project"}, "ground_state": {"method": "r²SCAN+rVV10", "program": "our DFT code", "energy_above_hull_meV_per_atom": 13, "magnetic_order": "none"}, "notes_on_the_results": {"notes": ["Charges from +4 to −2 were calculated, in a supercell of 70 atoms whose images lie 11.3 Å apart. There, at one mean-value k-point, away from Γ, VASP relaxed 25 defect structures with PBEsol, and then, with r²SCAN+rVV10, the best at each charge that the defect held. A relaxation stops, often at its first step in the second functional, once it is predicted to gain under 4 meV more in the first or 8 meV in the second, and that gain is counted. One that runs out of steps may have up to 50 meV left. The size correction (after Kumagai and Oba) uses a static permittivity of 12.6 to 12.9 by axis, from our DFT code's perturbation theory with r²SCAN. That functional gives this crystal a direct gap of only 0.19 eV, so the permittivity is a rough one, from a coarse k-mesh that avoids the points of high symmetry.", "VASP then ran DD-RSH-CAM on three of the defect's structures and on the perfect cell, with the atoms held. Those are the states that were stable in r²SCAN or might become so, and the hybrid hasn't tested any other charge. The valence-band top is the perfect cell's highest level, moved by DD-RSH-CAM's own step from its k-point to the true top, and the gap of 0.6 eV is DD-RSH-CAM's by our DFT code. The step from the perfect cell's highest filled level to the valence-band top is 0.24 eV, by two DD-RSH-CAM runs in our DFT code on r²SCAN+rVV10's structures: the perfect supercell at its one k-point, and the crystal's own cell on a k-mesh. Having only one k-point shifts that level, usually downwards through the exact exchange, and counting the step from it cancels that error. DD-RSH-CAM's share of exact exchange falls from 100% at short range to 8% at long range, which is the inverse of the crystal's electronic permittivity, and is half way between at 0.4 Å.", "A carrier is widely spread in the hybrid. In so small a cell its exchange with itself and the size correction then make its level too deep, so that isn't settled. In our tests such acceptors came out 0.15 to 0.35 eV deeper than measured.", "As the Fermi level rises through the gap, the defect's charge goes from 0 to −1, then −2. (0/−1) isn't settled: at a charge of 0, a further hole may well be held like the one before it, but this method can't show by how much. (−1/−2) isn't settled, and came out 0.30 eV above the valence-band top and 0.26 eV below the conduction-band bottom. It isn't known whether the defect can turn positive.", "Counting from the valence-band top, the study from r²SCAN+rVV10's energies, in HSE06's gap of 0.5 eV, has (0/−1) shallow, about 0.036 eV from the valence-band top by a hydrogen-like model; (−1/−2) shallow, about 0.15 eV from the valence-band top by a hydrogen-like model.", "At a charge of −2, its nearest As (at first 2.59 Å away) moves about 0.4 Å inwards, and its 3 nearest S (at first 2.62 Å away) move by under 0.05 Å on average. At a charge of −1, with one unpaired electron and 76% of the atoms' spin on seven As, its nearest As (at first 2.59 Å away) moves about 0.5 Å inwards, and its 3 nearest S (at first 2.62 Å away) move by under 0.05 Å on average.", "At a charge of −1 a carrier has a wide orbital, which in so small a cell gains up to 0.13 eV too much by exchange with itself, so it may be bound that much less.", "At a charge of 0 or above, the vacancy's holes can bond the anions around it in many ways. So further starting structures brought those anions together, or moved one towards the empty site. The most promising new structures, if any, were also relaxed in r²SCAN+rVV10, and count where it finds them clearly lower. A still lower one isn't ruled out. That near the conduction-band bottom, and at so high a charge, (−1/−2) may not lie in the gap at all, given the error of the correction for the cell's size.", "These further numbers aren't settled. By DD-RSH-CAM's own states, at 0, −1 and −2, (0/−1) lies 0.05 eV inside the valence band. The energy of so spread a hole depends on the cell. At its one k-point, the perfect crystal's highest filled level lies 0.24 eV below the valence-band top, and the hole gains up to 0.13 eV by exchange with itself.", "The remaining notes are on the crystal's structure and ground state.", "In r²SCAN+rVV10, a gap as narrow as this crystal's is often half the real one, or less."]}, "run_times": {"this_property": ["Our DFT code, r²SCAN DFPT permittivity and Born charges with their ground state (10 atoms, 169 k-points, 1,352-point k-mesh for the density and further k-points of its own for the field's response): 3.3 min on 16 vCPUs (AMD EPYC).", "Our DFT code, RPA@r²SCAN dielectric matrix at one q-point with its ground state (10 atoms, 4 k-points, 1,150 empty bands, 150 eV screening cutoff): 37 s on 16 vCPUs (AMD EPYC).", "Our DFT code, DD-RSH-CAM single point (10 atoms, 64 k-points): 84 s on 16 vCPUs (Intel Xeon 6975P-C).", "Our DFT code, DD-RSH-CAM's screened stand-in single point with band energies (10 atoms, 64 k-points, bands at 3 k-points): 1.9 min on 16 vCPUs (AMD EPYC).", "Our DFT code, r²SCAN single point, 2 runs (10 atoms): 8 s (49 k-points) and 16 s (169 k-points) on 4 vCPUs (AMD EPYC).", "Our DFT code, r²SCAN single point with band energies, 4 runs (10 atoms, 100 k-points): from 12 s (bands at 8 k-points) to 32 s (bands at 55 k-points) on 4 vCPUs, summing to 70 s.", "Our DFT code, HSE06 single point (10 atoms, 64 k-points): 59 s on 16 vCPUs (AMD EPYC).", "Our DFT code, HSE06 single point with band energies (10 atoms, 64 k-points, bands at 3 k-points): 1.8 min on 16 vCPUs (AMD EPYC).", "Our DFT code, r²SCAN DFPT permittivity and Born charges with their ground state (10 atoms, 25 k-points): 3.0 min on 4 vCPUs (AMD EPYC 9R45).", "Our DFT code, r²SCAN DFPT Γ-point phonons with their ground state (10 atoms, 25 k-points): 42 min on 4 vCPUs (Intel Xeon 6975P-C).", "pydefect, finite-size charge corrections, 29 runs: 2 to 3 s each on 4 vCPUs (AMD EPYC), summing to 67 s.", "Our DFT code, DD-RSH-CAM single point of the perfect supercell for the step to the valence-band top (70 atoms, 1 k-point): 30 s on 16 vCPUs (Intel Xeon).", "Our DFT code, DD-RSH-CAM single point with band edges for the step to the valence-band top (10 atoms, 98 k-points): 22 s on 16 vCPUs (Intel Xeon).", "Its runs, timed or not, include those on the perfect crystal, and the semilocal search for the defect's structures."]}}